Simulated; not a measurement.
{"formula": "LaEuPt2", "space_group": "Amm2", "property": "relaxed structure and formation energy", "method": {"name": "r²SCAN", "program": "our DFT code", "known_error": "On alloys and other crystals with few anions or none in our tests, it missed measured formation enthalpies by 0.05 eV per atom and volumes by 1.5% on average. Its competing phases and elements may have used any of our builds. Put on one zero, their energies agreed within 0.13 meV per atom in nine of ten, but about one magnetic run in fifty ended in another state."}, "notes": ["A learned potential took the relaxation's first steps, and DFT finished it. No distortion of lower symmetry was looked for, except any that an order of spins or orbitals brings, so the crystal may be unstable against one.", "The values with spin–orbit coupling rest on a further run, with no atom moved and the spins started along c. All the others leave it out. In our tests on six compounds, our DFT code and VASP differed by 0.01 eV per atom on average in the coupling's effect on the formation energy.", "The hull is built from a list of measured and predicted phases of these elements, in the same method. Most of those were relaxed by a learned potential and then loosely by DFT, which in a few left the potential's cell as it was.", "In our tests the cohesive energies of 22 transition metals missed by 0.4 eV per atom on average, and a compound carries its elements' errors in proportion.", "The states at the Fermi level are averaged over about 0.1 eV.", "A label such as Pt1 counts that element's sites, in the structure's order.", "r²SCAN puts Eu's filled 4f levels too high, which narrows the gap of a compound of divalent Eu or closes it, and its volume can be 5% too small. It also binds trivalent Eu too weakly, by about 0.6 eV for each Eu atom beyond its usual error, in our test against measurement.", "r²SCAN can choose the wrong magnetic order in a metal."], "caution": "Some of these results are doubtful; see the notes after them.", "values": {"formation_energy_eV_per_atom": -1.168, "energy_above_hull_meV_per_atom": 0, "cohesive_energy_eV_per_atom": 5.54, "band_gap_eV": 0.0, "states_at_fermi_level_per_eV_per_atom": 0.72, "unenhanced_sommerfeld_coefficient_mJ_per_K2_per_mol_of_atoms": 1.69, "density_g_per_cm3": 11.42, "volume_Å3_per_atom": 24.77, "magnetic_order": "ferromagnetic", "kind_of_order_is_decided_in_this_method": true, "net_moment_μB_per_formula_unit": 7.08, "formation_energy_with_spin_orbit_eV_per_atom": -1.128, "band_gap_with_spin_orbit_eV": 0.0, "states_at_fermi_level_with_spin_orbit_per_eV_per_atom": 0.87, "dimensions_of_bonding": 3, "is_polar": true, "nearest_neighbours_Å": {"Pt–Pt": 2.94, "Eu–Pt": 3.05, "La–Pt": 3.05}, "neighbours": {"La": "7 Pt (5 at 3.05 and 2 at 3.21 Å), 6 Eu (2 at 3.78 and 4 at 3.89 Å) and 2 La at 4.02 Å", "Eu": "7 Pt (4 at 3.05, 1 at 3.06 and 2 at 3.19 Å) and 6 La (2 at 3.78 and 4 at 3.89 Å)", "Pt1": "2 Pt at 2.94 Å, 3 La (1 at 3.05 and 2 at 3.21 Å) and 4 Eu at 3.05 Å", "Pt2": "2 Pt at 2.94 Å, 4 La at 3.05 Å and 3 Eu (1 at 3.06 and 2 at 3.19 Å)"}, "lowest_mixture_of_other_formulas": [{"formula": "La3EuPt4", "space_group": "Pm", "share_of_atoms": 0.5, "formation_energy_eV_per_atom": -1.215, "structure_is_by_analogy": true}, {"formula": "LaEu3Pt4", "space_group": "Pm", "share_of_atoms": 0.5, "formation_energy_eV_per_atom": -1.103, "structure_is_by_analogy": true}], "energy_above_that_mixture_meV_per_atom": -9}, "structure": {"cell": {"a": 4.447, "b": 4.02, "c": 11.084}, "sites": [["La", "2a", 0, 0, 0], ["Eu", "2b", 0.5, 0, 0.2756], ["Pt", "2a", 0, 0, 0.7252], ["Pt", "2b", 0.5, 0, 0.552]], "relaxed_in": "r²SCAN", "before_relaxation": {"source": "a calculated one from the Open Quantum Materials Database", "space_group": "Amm2", "cell": {"a": 4.505, "b": 3.946, "c": 10.983}, "sites": [["La", "2a", 0, 0, 0], ["Eu", "2b", 0.5, 0, 0.2735], ["Pt", "2a", 0, 0, 0.7252], ["Pt", "2b", 0.5, 0, 0.5497]]}}, "notes_on_the_results": {"notes": ["The formation energy is relative to double hcp La, distorted bcc Eu (antiferromagnetic in r²SCAN) and fcc Pt.", "Learned potentials relaxed some other structures of this formula and put them higher, and DFT didn't calculate them. The nearest is in space group Fm-3m, and is estimated to lie about 70 meV per atom higher.", "The relaxed crystal is itself among the listed phases, one built by analogy with a form of LaCePt₂.", "Spin–orbit coupling's change in the states at the Fermi level is so large that it may come from a sharp peak in the density of states, and is then unreliable."]}, "run_times": {"relaxation_and_ground_state": ["The learned potential PET-OMat, first guess at the structure, which DFT may not use (4 atoms): 13 s on 4 vCPUs (AMD EPYC).", "Our DFT code, r²SCAN single point, 6 runs (spin-polarised): from 12 s (4 atoms, 120 k-points) to 32 s (8 atoms, 160 k-points, light settings) on 4 vCPUs (Intel Xeon), summing to 2.3 min.", "Our DFT code, r²SCAN single point, 5 runs (spin-polarised): from 18 s (8 atoms, 192 k-points, light settings) to 2.6 min (16 atoms, 576 k-points) on 16 vCPUs (Intel Xeon), summing to 5.8 min.", "Our DFT code, r²SCAN relaxation, 3 runs (4 atoms, spin-polarised, 5 steps): from 19 s (420 k-points) to 71 s (2,112 k-points) on 16 vCPUs (Intel Xeon), summing to 2.6 min.", "Our DFT code, r²SCAN single point with band energies (4 atoms, 2,304 k-points, bands at 358 k-points, spin-polarised): 52 s on 16 vCPUs (Intel Xeon).", "Our DFT code, r²SCAN single point with density of states (4 atoms, 1,755 k-points, spin-polarised): 29 s on 16 vCPUs (Intel Xeon).", "Our DFT code, r²SCAN+SOC single point with density of states (4 atoms, 1,755 k-points): 68 s on 16 vCPUs (Intel Xeon).", "Together these used 3.1 vCPU-hours."]}}